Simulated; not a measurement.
{"formula": "Be2C", "space_group": "Fm-3m", "property": "relaxed structure and ground state", "method": {"name": "MS2", "program": "VASP 6.6.1", "in_general": "The crystal is relaxed with density functional theory in VASP, a plane-wave PAW code, using MS2, a meta-GGA functional, with spin. DFT starts from a learned potential's guess (PET-MAD or PET-OMat) where that lies near the starting structure, and from the starting structure too where the guess goes far. A few collinear magnetic orders are tried wherever a moment survives, and the relaxation keeps the starting symmetry unless such an order lowers it. All this is at 0 K, for perfectly ordered crystals, without zero-point energy, spin–orbit coupling, a Hubbard U or long-range dispersion forces. VASP gives the energies, forces and stresses, and our own optimiser moves the atoms and the cell, with the stress corrected for the finite cutoff. In our tests, runs on one structure settled in states up to 0.17 eV per atom apart, and volumes were up to 8% too small."}, "structure": {"cell": {"a": 4.307}, "sites": [["Be", "8c", 0.25, 0.25, 0.25], ["C", "4a", 0, 0, 0]], "relaxed_in": "MS2", "starting_structure": "a measured one from the Crystallography Open Database", "before_relaxation": {"space_group": "Fm-3m", "cell": {"a": 4.33}, "sites": [["Be", "8c", 0.25, 0.25, 0.25], ["C", "4a", 0, 0, 0]]}}, "values": {"volume_Å3_per_atom": 6.66, "density_g_per_cm3": 2.5, "formation_energy_eV_per_atom": -0.263, "band_gap_eV": 1.42, "least_direct_gap_eV": 4.7, "magnetic_order": "none"}, "measured": ["Measured at an unlisted temperature: a = 4.330 Å (Wyckoff, Crystal Structures, volume 1, 1963; COD 9009053). The relaxed volume is 1.6% smaller."], "notes_on_the_results": {"notes": ["Relaxed Be₂C: space group Fm-3m, 3 atoms in the primitive cell, 6.66 Å³ per atom, 2.50 g/cm³", "Neighbours: Be has 4 C at 1.86 Å [BeC₄ tetrahedron]. C has 8 Be at 1.86 Å [CBe₈ cube]. The shortest Be–Be distance is 2.15 Å.", "Formation energy: −0.263 eV per atom, from hcp Be (space group P6_3/mmc) and graphite (space group P6_3/mmc).", "Magnetism: no moments survive from a start with parallel spins.", "Band gap (MS2): 1.42 eV, indirect, from Γ to X. The least direct gap is 4.70 eV, at Γ."]}, "run_times": {"this_calculation": ["VASP, MS2 single point, 2 runs (3 atoms): 17 s (10×10×10 k-mesh) and 20 s (6×6×6 k-mesh, spin-polarised, light settings) on 4 vCPUs (Intel Xeon).", "The learned potential PET-OMat, finite-difference Hessian to precondition DFT's relaxation (3 atoms): 12 s on 4 vCPUs (AMD EPYC).", "VASP, MS2 relaxation (3 atoms, 6×6×6 k-mesh, 3 steps): 20 s on 4 vCPUs (AMD EPYC).", "VASP, MS2 single point with band energies (3 atoms, 432 k-points, bands at 142 k-points): 37 s on 4 vCPUs (AMD EPYC).", "Together these used 7.1 vCPU-minutes."]}}